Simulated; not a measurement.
{"material": "amorphous Y₀.₆Zr₀.₄O₁.₇ on InGaP₂", "family": "amorphous insulators on silicon, germanium and other cubic channels", "design": {"channel": "InGaP2", "host": "Y", "guest": "Zr", "share": 0.4, "nitrogen": 0}, "what": "one periodic stack of amorphous Y₀.₆Zr₀.₄O₁.₇ and InGaP₂(001), with two interfaces", "formula": "Ga24In24Y28Zr19O92P40", "method": "A stack is periodic, with two abrupt interfaces on InGaP₂(001), and has no native oxide, interlayer, hydrogen or fixed charge. Both of the channel's faces end in Ga and In. The insulator has just enough extra anions to take the electrons of the faces' cut bonds. The channel is an unstrained, ordered cell of eight atoms, and not a random alloy. The insulator was melted and quenched between the faces by the learned potential PET-MAD, with every mass set to 25 u, under restraints that keep the channel whole, its back bonds free of anions, the anions apart and the film unpolarised. Then r²SCAN relaxed it for up to about eight steps at one k-point, with the channel's inner planes held, and lined up the two sides by the potentials at their atoms. The insulator's edges are medians over 6 cells of the glass alone, which PET-MAD quenched and r²SCAN relaxed. They are from PBE0 with 1/ε∞ of exact exchange, in one snapshot of PET-MAD's zero-point and 300 K vibrations. The channel's edges are HSE06's at r²SCAN's lattice, with the valence edge raised as spin–orbit coupling raises r²SCAN's. The code is our DFT code, but for the channel's lattice and spin–orbit shift and the glass's ε∞, which are VASP's.", "check_against_measurements": {"summary": "This method failed its check, against internal photoemission from one group on 12 channels and photoemission from seven groups on silicon. Between channels, a change in the insulator's conduction edge over the channel's valence edge was 0.68 eV off (root mean square), where 0.5 was allowed and predicting no change gives 0.70. A change of insulator was 0.69 eV off for electrons, against 0.64, and 0.87 for holes, against 0.92. Without silica, both were about twice as far off as predicting no change. Against internal photoemission, the conduction edges of insulators other than silica lay 0.5 eV too low on silicon, on average, and 0.5 eV too high on germanium. Barriers for holes were 0.7 eV too high on average, and Al₂O₃'s and HfO₂'s on silicon 0.9 to 2.3 eV too high. Nine of the alloy channels weren't compared, SiGe among them. The channel's gap, which the barrier for electrons subtracts, is unchecked, as are the density, the permittivity and the bonds.", "properties": {}}, "caveats": ["The potential feels no long-range field, and it sets where the ions near the interface end up, and so the interface's dipole. Melting eight pairs again in r²SCAN moved their mean barriers by up to 0.7 eV, and the standard errors leave that out.", "A stack has a gap if r²SCAN gives it over 0.3 eV at its one k-point. The others are averaged in, and the mean is unsound if they are the majority.", "By our own rule, a cell is partly crystallised if its cations' strongest Bragg peak is over half a perfect crystal's. Glassy ones have 0.15 to 0.4 of it, and some lie between.", "The hybrid's gaps of these glasses can miss those of real films by about 2 eV either way. Silica's is 9.9 eV against a measured 8.9 (Afanas'ev and Stesmans, 2000)."], "this_stack": {"electron_barrier_ev": 1.787, "hole_barrier_ev": 2.303, "r2scan_gap_at_one_k_point_ev": 2.014}, "mean_of_all_stacks": {"electron_barrier_ev": 1.695, "hole_barrier_ev": 2.395, "percent_with_a_gap": 100.0}, "partly_crystallised": false, "strongest_bragg_peak_of_the_cations": 0.336, "mean_atom_of_the_channel_faces": {"bonds_to_insulator_anions": 2.125, "bonds_to_insulator_cations": 0.0, "bonds_along_the_face": 0.0, "share_with_under_four_bonds": 0.0}, "largest_force_left_ev_angstrom": 0.046, "quench_ps": 13.8, "structure_from_learned_potential": {"lattice_angstrom": [[11.355, 0.0, 0.0], [0.0, 11.355, 0.0], [0.0, 0.0, 32.165]], "sites_fractional": [["Ga", 0.0089, 0.9888, 0.4368], ["In", 0.2237, 0.1916, 0.4479], ["Ga", 0.9974, 0.4731, 0.4336], ["In", 0.2017, 0.7058, 0.445], ["Ga", 0.5302, 0.0478, 0.4561], ["In", 0.7612, 0.2611, 0.4409], ["Ga", 0.5328, 0.5253, 0.4385], ["In", 0.7672, 0.7666, 0.4335], ["P", 0.1236, 0.3468, 0.3984], ["P", 0.3961, 0.1253, 0.4031], ["P", 0.1232, 0.8631, 0.395], ["P", 0.3828, 0.6305, 0.4036], ["P", 0.6122, 0.3694, 0.3966], ["P", 0.8916, 0.1257, 0.3985], ["P", 0.6143, 0.8925, 0.4015], ["P", 0.9042, 0.6283, 0.3947], ["Ga", 0.9995, 0.2471, 0.3516], ["In", 0.26, 0.0008, 0.3551], ["Ga", 0.0055, 0.752, 0.35], ["In", 0.2524, 0.4959, 0.3561], ["Ga", 0.4984, 0.2478, 0.3536], ["In", 0.7511, 0.0023, 0.3539], ["Ga", 0.5018, 0.7583, 0.3562], ["In", 0.7512, 0.5049, 0.3562], ["P", 0.1144, 0.125, 0.3089], ["P", 0.3856, 0.375, 0.3089], ["P", 0.1144, 0.625, 0.3089], ["P", 0.3856, 0.875, 0.3089], ["P", 0.6144, 0.125, 0.3089], ["P", 0.8856, 0.375, 0.3089], ["P", 0.6144, 0.625, 0.3089], ["P", 0.8856, 0.875, 0.3089], ["Ga", 0.0, 0.0, 0.2648], ["In", 0.25, 0.25, 0.2648], ["Ga", 0.0, 0.5, 0.2648], ["In", 0.25, 0.75, 0.2648], ["Ga", 0.5, 0.0, 0.2648], ["In", 0.75, 0.25, 0.2648], ["Ga", 0.5, 0.5, 0.2648], ["In", 0.75, 0.75, 0.2648], ["P", 0.1144, 0.375, 0.2206], ["P", 0.3856, 0.125, 0.2206], ["P", 0.1144, 0.875, 0.2206], ["P", 0.3856, 0.625, 0.2206], ["P", 0.6144, 0.375, 0.2206], ["P", 0.8856, 0.125, 0.2206], ["P", 0.6144, 0.875, 0.2206], ["P", 0.8856, 0.625, 0.2206], ["Ga", 0.0, 0.25, 0.1765], ["In", 0.25, 0.0, 0.1765], ["Ga", 0.0, 0.75, 0.1765], ["In", 0.25, 0.5, 0.1765], ["Ga", 0.5, 0.25, 0.1765], ["In", 0.75, 0.0, 0.1765], ["Ga", 0.5, 0.75, 0.1765], ["In", 0.75, 0.5, 0.1765], ["P", 0.1144, 0.125, 0.1324], ["P", 0.3856, 0.375, 0.1324], ["P", 0.1144, 0.625, 0.1324], ["P", 0.3856, 0.875, 0.1324], ["P", 0.6144, 0.125, 0.1324], ["P", 0.8856, 0.375, 0.1324], ["P", 0.6144, 0.625, 0.1324], ["P", 0.8856, 0.875, 0.1324], ["Ga", 0.0044, 0.999, 0.0912], ["In", 0.2483, 0.2503, 0.0861], ["Ga", 0.9975, 0.5017, 0.0881], ["In", 0.2557, 0.7449, 0.0883], ["Ga", 0.5057, 0.001, 0.088], ["In", 0.7429, 0.2551, 0.0885], ["Ga", 0.4947, 0.5039, 0.0885], ["In", 0.7492, 0.7503, 0.0869], ["P", 0.1094, 0.3791, 0.0425], ["P", 0.3927, 0.1231, 0.0422], ["P", 0.1273, 0.8848, 0.0473], ["P", 0.386, 0.6223, 0.0398], ["P", 0.6083, 0.3856, 0.0441], ["P", 0.8792, 0.1154, 0.0514], ["P", 0.6187, 0.8803, 0.0412], ["P", 0.8826, 0.6226, 0.0418], ["Ga", 0.9728, 0.2487, 0.0089], ["In", 0.2962, 0.9617, 0.0013], ["Ga", 0.0061, 0.7608, 0.0081], ["In", 0.2217, 0.5283, 0.997], ["Ga", 0.4821, 0.2725, 0.0013], ["In", 0.7742, 0.9864, 0.9989], ["Ga", 0.5105, 0.7496, 0.9968], ["In", 0.7407, 0.503, 0.9956], ["Zr", 0.0367, 0.9921, 0.9425], ["Y", 0.7468, 0.2713, 0.6771], ["O", 0.0584, 0.9804, 0.6494], ["O", 0.3117, 0.503, 0.5525], ["O", 0.559, 0.7172, 0.8843], ["O", 0.8693, 0.4075, 0.4618], ["Y", 0.7524, 0.0088, 0.7667], ["Y", 0.1642, 0.1631, 0.6418], ["O", 0.9314, 0.6211, 0.9078], ["O", 0.28, 0.7102, 0.887], ["O", 0.1698, 0.4811, 0.9376], ["O", 0.1395, 0.5414, 0.6813], ["O", 0.1518, 0.7399, 0.5065], ["O", 0.2822, 0.3289, 0.626], ["Y", 0.1901, 0.3607, 0.8298], ["O", 0.1165, 0.6794, 0.9767], ["Y", 0.8399, 0.6385, 0.5953], ["Zr", 0.424, 0.6451, 0.8565], ["O", 0.7873, 0.1015, 0.9508], ["O", 0.057, 0.9167, 0.5619], ["O", 0.6891, 0.7892, 0.8036], ["Y", 0.724, 0.6579, 0.9129], ["Y", 0.2344, 0.9936, 0.5347], ["O", 0.4384, 0.8124, 0.8203], ["O", 0.7571, 0.8425, 0.8864], ["O", 0.9625, 0.6062, 0.7418], ["O", 0.0649, 0.3039, 0.8789], ["O", 0.0546, 0.1667, 0.9678], ["O", 0.1317, 0.6317, 0.5887], ["O", 0.6765, 0.6436, 0.7303], ["O", 0.9431, 0.5954, 0.5336], ["O", 0.8554, 0.3335, 0.9821], ["O", 0.2721, 0.9888, 0.8395], ["O", 0.2166, 0.0097, 0.9445], ["Y", 0.927, 0.8644, 0.8567], ["O", 0.5588, 0.7443, 0.6618], ["Y", 0.5334, 0.7433, 0.7616], ["O", 0.3089, 0.1766, 0.5037], ["O", 0.3181, 0.1219, 0.6846], ["O", 0.5776, 0.1387, 0.6779], ["Y", 0.6346, 0.8551, 0.5324], ["O", 0.0981, 0.1995, 0.7084], ["Y", 0.9215, 0.999, 0.6002], ["O", 0.2978, 0.8637, 0.5848], ["Zr", 0.9635, 0.5549, 0.6803], ["O", 0.82, 0.2408, 0.7956], ["O", 0.9576, 0.715, 0.6486], ["O", 0.6478, 0.0424, 0.5624], ["Y", 0.0012, 0.0079, 0.7152], ["O", 0.8207, 0.2851, 0.8773], ["O", 0.6145, 0.031, 0.8162], ["O", 0.3457, 0.3284, 0.7206], ["O", 0.3848, 0.0567, 0.7667], ["O", 0.5783, 0.2593, 0.9533], ["Zr", 0.1312, 0.5636, 0.5312], ["O", 0.2899, 0.7168, 0.6518], ["O", 0.5427, 0.5055, 0.4966], ["Y", 0.9324, 0.4588, 0.8689], ["Y", 0.2692, 0.6562, 0.7197], ["Y", 0.7988, 0.639, 0.7837], ["O", 0.7745, 0.9632, 0.6451], ["O", 0.3719, 0.8257, 0.7335], ["Y", 0.9632, 0.2961, 0.7487], ["O", 0.5685, 0.2643, 0.8645], ["O", 0.4872, 0.9476, 0.6332], ["Zr", 0.4321, 0.7797, 0.6164], ["Zr", 0.2494, 0.1774, 0.7469], ["O", 0.1665, 0.0006, 0.7509], ["Y", 0.2599, 0.5253, 0.6243], ["Y", 0.9528, 0.7975, 0.5181], ["Zr", 0.6494, 0.2234, 0.5471], ["O", 0.8819, 0.3976, 0.6991], ["O", 0.5954, 0.3893, 0.6777], ["O", 0.6371, 0.1669, 0.4824], ["Y", 0.2984, 0.2952, 0.5547], ["O", 0.1085, 0.2177, 0.7922], ["Zr", 0.6938, 0.3331, 0.824], ["O", 0.8261, 0.832, 0.5713], ["Y", 0.4547, 0.9857, 0.704], ["Zr", 0.421, 0.4293, 0.7669], ["Zr", 0.4579, 0.3348, 0.9086], ["Zr", 0.0802, 0.6015, 0.7942], ["Y", 0.7516, 0.7996, 0.6865], ["O", 0.7563, 0.6049, 0.6561], ["O", 0.2416, 0.5057, 0.7786], ["O", 0.4747, 0.5771, 0.8018], ["O", 0.5176, 0.7238, 0.5637], ["Zr", 0.5125, 0.5296, 0.5582], ["O", 0.4374, 0.4923, 0.8881], ["O", 0.1171, 0.5426, 0.4659], ["O", 0.7613, 0.4976, 0.8324], ["O", 0.9025, 0.8935, 0.4634], ["O", 0.6877, 0.5427, 0.5642], ["Zr", 0.6053, 0.8828, 0.8532], ["O", 0.9502, 0.697, 0.8217], ["O", 0.5796, 0.3548, 0.7781], ["Y", 0.4399, 0.1184, 0.8331], ["O", 0.0017, 0.4329, 0.8015], ["O", 0.9046, 0.9996, 0.8097], ["Zr", 0.946, 0.3418, 0.5746], ["O", 0.9254, 0.883, 0.9784], ["O", 0.3993, 0.8406, 0.9687], ["O", 0.706, 0.2116, 0.6116], ["O", 0.9738, 0.0387, 0.8902], ["O", 0.9317, 0.4658, 0.6166], ["O", 0.9794, 0.194, 0.6047], ["O", 0.4609, 0.5538, 0.6224], ["O", 0.1004, 0.3821, 0.5474], ["Zr", 0.111, 0.6521, 0.9113], ["O", 0.1176, 0.5489, 0.8566], ["Zr", 0.6341, 0.0458, 0.6264], ["Y", 0.136, 0.8067, 0.6172], ["O", 0.5092, 0.3254, 0.5619], ["O", 0.6386, 0.6696, 0.9739], ["Y", 0.7568, 0.5379, 0.4979], ["O", 0.3609, 0.33, 0.9672], ["O", 0.2327, 0.1255, 0.5808], ["O", 0.4979, 0.9441, 0.4968], ["O", 0.3433, 0.2798, 0.7981], ["O", 0.3168, 0.2563, 0.8847], ["O", 0.6193, 0.9066, 0.7269], ["Y", 0.1794, 0.286, 0.9338], ["Y", 0.9578, 0.166, 0.8405], ["Y", 0.4359, 0.2794, 0.6662], ["O", 0.4826, 0.9826, 0.8839], ["O", 0.7975, 0.3146, 0.5386], ["O", 0.0781, 0.8349, 0.9063], ["O", 0.8671, 0.8807, 0.7304], ["O", 0.6774, 0.5959, 0.4373], ["O", 0.4404, 0.5673, 0.7193], ["Y", 0.3154, 0.8995, 0.8989], ["O", 0.7277, 0.4643, 0.9314], ["O", 0.8498, 0.1422, 0.7193], ["Zr", 0.7531, 0.2659, 0.9355], ["Zr", 0.5888, 0.5695, 0.6756], ["Zr", 0.2771, 0.9019, 0.7852], ["O", 0.1839, 0.7445, 0.7764], ["O", 0.7559, 0.7371, 0.4989], ["O", 0.1221, 0.0489, 0.4728]]}, "structure_after_r2scan": {"lattice_angstrom": [[11.355, 0.0, 0.0], [0.0, 11.355, 0.0], [0.0, 0.0, 32.165]], "sites_fractional": [["Ga", 1.0, 0.9869, 0.4357], ["In", 0.2155, 0.1888, 0.4471], ["Ga", 0.9908, 0.4729, 0.433], ["In", 0.1929, 0.7058, 0.4447], ["Ga", 0.53, 0.0442, 0.4528], ["In", 0.7566, 0.2609, 0.4419], ["Ga", 0.5254, 0.5249, 0.4378], ["In", 0.7591, 0.7639, 0.4334], ["P", 0.119, 0.3465, 0.3981], ["P", 0.3913, 0.1275, 0.4027], ["P", 0.1191, 0.8635, 0.3945], ["P", 0.3766, 0.6329, 0.4033], ["P", 0.6078, 0.3677, 0.3967], ["P", 0.8868, 0.1281, 0.3981], ["P", 0.6107, 0.8918, 0.3998], ["P", 0.8997, 0.6287, 0.3943], ["Ga", 0.9975, 0.2462, 0.3513], ["In", 0.2586, 0.0002, 0.3553], ["Ga", 0.0034, 0.7507, 0.3498], ["In", 0.2504, 0.495, 0.3564], ["Ga", 0.4963, 0.2467, 0.3533], ["In", 0.7501, 0.0014, 0.3536], ["Ga", 0.4989, 0.7567, 0.3558], ["In", 0.7477, 0.5022, 0.3565], ["P", 0.1144, 0.125, 0.3089], ["P", 0.3856, 0.375, 0.3089], ["P", 0.1144, 0.625, 0.3089], ["P", 0.3856, 0.875, 0.3089], ["P", 0.6144, 0.125, 0.3089], ["P", 0.8856, 0.375, 0.3089], ["P", 0.6144, 0.625, 0.3089], ["P", 0.8856, 0.875, 0.3089], ["Ga", 0.0, 0.0, 0.2648], ["In", 0.25, 0.25, 0.2648], ["Ga", 0.0, 0.5, 0.2648], ["In", 0.25, 0.75, 0.2648], ["Ga", 0.5, 0.0, 0.2648], ["In", 0.75, 0.25, 0.2648], ["Ga", 0.5, 0.5, 0.2648], ["In", 0.75, 0.75, 0.2648], ["P", 0.1144, 0.375, 0.2206], ["P", 0.3856, 0.125, 0.2206], ["P", 0.1144, 0.875, 0.2206], ["P", 0.3856, 0.625, 0.2206], ["P", 0.6144, 0.375, 0.2206], ["P", 0.8856, 0.125, 0.2206], ["P", 0.6144, 0.875, 0.2206], ["P", 0.8856, 0.625, 0.2206], ["Ga", 0.0, 0.25, 0.1765], ["In", 0.25, 0.0, 0.1765], ["Ga", 0.0, 0.75, 0.1765], ["In", 0.25, 0.5, 0.1765], ["Ga", 0.5, 0.25, 0.1765], ["In", 0.75, 0.0, 0.1765], ["Ga", 0.5, 0.75, 0.1765], ["In", 0.75, 0.5, 0.1765], ["P", 0.1144, 0.125, 0.1324], ["P", 0.3856, 0.375, 0.1324], ["P", 0.1144, 0.625, 0.1324], ["P", 0.3856, 0.875, 0.1324], ["P", 0.6144, 0.125, 0.1324], ["P", 0.8856, 0.375, 0.1324], ["P", 0.6144, 0.625, 0.1324], ["P", 0.8856, 0.875, 0.1324], ["Ga", 0.0017, 0.0014, 0.091], ["In", 0.2461, 0.2523, 0.086], ["Ga", 0.9963, 0.5026, 0.0878], ["In", 0.2528, 0.7473, 0.0878], ["Ga", 0.5028, 0.0034, 0.0877], ["In", 0.7392, 0.2585, 0.0882], ["Ga", 0.4929, 0.5057, 0.0878], ["In", 0.7467, 0.7521, 0.0868], ["P", 0.1053, 0.3793, 0.0417], ["P", 0.3899, 0.1265, 0.0412], ["P", 0.124, 0.8876, 0.0467], ["P", 0.3802, 0.6228, 0.0388], ["P", 0.6051, 0.3886, 0.0424], ["P", 0.8744, 0.1166, 0.0513], ["P", 0.6135, 0.8807, 0.0412], ["P", 0.8802, 0.6251, 0.0414], ["Ga", 0.9648, 0.2508, 0.0084], ["In", 0.2911, 0.9658, 0.0001], ["Ga", 0.0018, 0.7648, 0.0073], ["In", 0.2155, 0.5287, 0.995], ["Ga", 0.4718, 0.2805, 0.9996], ["In", 0.7678, 0.9891, 0.9988], ["Ga", 0.5025, 0.7525, 0.9964], ["In", 0.739, 0.5084, 0.9939], ["Zr", 0.0298, 0.9947, 0.9415], ["Y", 0.7249, 0.2736, 0.6754], ["O", 0.0358, 0.9855, 0.6484], ["O", 0.2926, 0.5061, 0.5511], ["O", 0.544, 0.7213, 0.8819], ["O", 0.8624, 0.4086, 0.461], ["Y", 0.7313, 0.0114, 0.766], ["Y", 0.1404, 0.1692, 0.6409], ["O", 0.9169, 0.6345, 0.9057], ["O", 0.265, 0.7109, 0.8863], ["O", 0.1552, 0.4855, 0.9357], ["O", 0.1176, 0.5439, 0.6797], ["O", 0.1337, 0.741, 0.5052], ["O", 0.2597, 0.3335, 0.6249], ["Y", 0.1665, 0.3648, 0.8288], ["O", 0.1094, 0.682, 0.9753], ["Y", 0.8227, 0.6408, 0.5948], ["Zr", 0.4072, 0.6489, 0.8551], ["O", 0.7677, 0.1063, 0.9509], ["O", 0.0375, 0.9211, 0.5612], ["O", 0.667, 0.7947, 0.8016], ["Y", 0.7095, 0.6657, 0.9116], ["Y", 0.2121, 0.9974, 0.5351], ["O", 0.418, 0.8172, 0.8191], ["O", 0.7396, 0.8497, 0.8846], ["O", 0.9403, 0.6092, 0.7405], ["O", 0.0425, 0.3104, 0.8788], ["O", 0.0421, 0.1684, 0.9665], ["O", 0.1127, 0.6377, 0.5869], ["O", 0.6537, 0.6477, 0.7293], ["O", 0.9256, 0.5942, 0.5325], ["O", 0.8482, 0.3359, 0.9814], ["O", 0.2516, 0.9904, 0.8384], ["O", 0.2092, 0.0147, 0.9436], ["Y", 0.9119, 0.8687, 0.8569], ["O", 0.5398, 0.7462, 0.6599], ["Y", 0.5117, 0.7486, 0.7606], ["O", 0.2925, 0.1755, 0.5041], ["O", 0.2949, 0.1251, 0.6831], ["O", 0.5544, 0.1426, 0.6756], ["Y", 0.6204, 0.8525, 0.532], ["O", 0.0749, 0.2034, 0.7075], ["Y", 0.8993, 0.0026, 0.5992], ["O", 0.2779, 0.8654, 0.5837], ["Zr", 0.9407, 0.5577, 0.6794], ["O", 0.7969, 0.2445, 0.7945], ["O", 0.9407, 0.7175, 0.6472], ["O", 0.6303, 0.0439, 0.5612], ["Y", 0.9792, 0.0121, 0.7142], ["O", 0.7983, 0.2878, 0.8761], ["O", 0.5917, 0.0347, 0.8141], ["O", 0.324, 0.3306, 0.7191], ["O", 0.3623, 0.0601, 0.765], ["O", 0.5654, 0.2727, 0.9507], ["Zr", 0.1165, 0.5646, 0.5302], ["O", 0.2676, 0.7204, 0.6512], ["O", 0.5288, 0.5069, 0.4959], ["Y", 0.9095, 0.465, 0.8697], ["Y", 0.2472, 0.6574, 0.7189], ["Y", 0.7772, 0.6432, 0.783], ["O", 0.7513, 0.9645, 0.6434], ["O", 0.3496, 0.8288, 0.732], ["Y", 0.9396, 0.3, 0.7483], ["O", 0.5434, 0.2678, 0.8613], ["O", 0.4666, 0.9481, 0.6318], ["Zr", 0.411, 0.7792, 0.6152], ["Zr", 0.2264, 0.1807, 0.7457], ["O", 0.1444, 0.0036, 0.7497], ["Y", 0.2378, 0.5296, 0.6233], ["Y", 0.9382, 0.7979, 0.5175], ["Zr", 0.6317, 0.225, 0.5459], ["O", 0.8593, 0.3998, 0.6981], ["O", 0.5745, 0.3926, 0.6741], ["O", 0.6305, 0.1655, 0.4811], ["Y", 0.2794, 0.2978, 0.5539], ["O", 0.085, 0.2219, 0.7912], ["Zr", 0.6722, 0.3378, 0.823], ["O", 0.8102, 0.833, 0.5706], ["Y", 0.4322, 0.9897, 0.7025], ["Zr", 0.3977, 0.4312, 0.7657], ["Zr", 0.4391, 0.3385, 0.9067], ["Zr", 0.0577, 0.6052, 0.7935], ["Y", 0.7292, 0.8036, 0.6856], ["O", 0.7387, 0.6092, 0.6561], ["O", 0.2172, 0.508, 0.7763], ["O", 0.448, 0.5822, 0.7993], ["O", 0.4967, 0.7249, 0.5622], ["Zr", 0.4945, 0.5323, 0.5572], ["O", 0.4258, 0.4967, 0.8864], ["O", 0.1102, 0.5426, 0.4651], ["O", 0.74, 0.5025, 0.8317], ["O", 0.8928, 0.892, 0.4619], ["O", 0.6698, 0.5467, 0.564], ["Zr", 0.5866, 0.8879, 0.8519], ["O", 0.9283, 0.7036, 0.8199], ["O", 0.5587, 0.3617, 0.7765], ["Y", 0.4188, 0.1208, 0.8315], ["O", 0.9774, 0.437, 0.8013], ["O", 0.8814, 0.0033, 0.8102], ["Zr", 0.9266, 0.346, 0.5725], ["O", 0.9201, 0.8875, 0.9775], ["O", 0.3923, 0.8436, 0.9675], ["O", 0.689, 0.2135, 0.6097], ["O", 0.9606, 0.0427, 0.8899], ["O", 0.9129, 0.4673, 0.6154], ["O", 0.9583, 0.1973, 0.6022], ["O", 0.4384, 0.5585, 0.6209], ["O", 0.0831, 0.3835, 0.5465], ["Zr", 0.0976, 0.6555, 0.9103], ["O", 0.0973, 0.553, 0.8551], ["Zr", 0.6116, 0.048, 0.6247], ["Y", 0.1153, 0.8113, 0.617], ["O", 0.4907, 0.3265, 0.5607], ["O", 0.6287, 0.6716, 0.9726], ["Y", 0.7446, 0.5354, 0.4982], ["O", 0.3466, 0.3366, 0.9664], ["O", 0.2143, 0.1293, 0.581], ["O", 0.4979, 0.9394, 0.4927], ["O", 0.32, 0.2832, 0.7965], ["O", 0.2953, 0.2629, 0.8833], ["O", 0.5968, 0.9106, 0.7253], ["Y", 0.1617, 0.2911, 0.9328], ["Y", 0.9347, 0.1703, 0.8407], ["Y", 0.4131, 0.2832, 0.6645], ["O", 0.4643, 0.9878, 0.8824], ["O", 0.7775, 0.3211, 0.5359], ["O", 0.07, 0.8404, 0.9047], ["O", 0.8454, 0.8848, 0.7294], ["O", 0.6702, 0.5943, 0.437], ["O", 0.4181, 0.5679, 0.717], ["Y", 0.2991, 0.9011, 0.8976], ["O", 0.7314, 0.472, 0.9291], ["O", 0.8273, 0.1453, 0.7183], ["Zr", 0.7415, 0.2709, 0.9357], ["Zr", 0.5681, 0.5724, 0.675], ["Zr", 0.256, 0.9049, 0.7839], ["O", 0.1626, 0.7477, 0.7753], ["O", 0.7441, 0.7365, 0.4985], ["O", 0.1098, 0.0499, 0.4719]]}, "definitions": "The barrier for holes is the channel's valence edge less the insulator's, and that for electrons is the insulator's conduction edge less the channel's. By our own rule, the glass's valence edge passes over one filled level for every 20 anions, which in oxides usually puts it 0.2 to 0.7 eV under the highest, and with nitrogen can put it further. Its conduction edge passes over up to as many empty levels that are spread over fewer than ten atoms.", "run_times": ["r²SCAN and HSE06 on the channel's crystal in our DFT code (8 atoms): 85 s on 16 vCPUs (Intel Xeon).", "melt, quench and vibrations of the glass with PET-MAD, 6 runs (100 atoms): 1,414 to 1,990 s each on 4 vCPUs (AMD EPYC).", "r²SCAN relaxation of the glass in our DFT code, 6 runs (100 atoms): 198 to 527 s each on 16 vCPUs (AMD EPYC, Intel Xeon).", "levels of the glass in our DFT code, once with HSE06 and twice with dielectric-dependent PBE0, 6 runs (100 atoms): 188 to 588 s each on 16 vCPUs (AMD EPYC, Intel Xeon).", "melt and quench of the insulator on the channel with PET-MAD, 10 runs (227 atoms): 833 to 1,449 s each on 16 vCPUs (AMD EPYC).", "r²SCAN relaxation of the stack in our DFT code, 10 runs (227 atoms): 212 to 388 s each on 16 vCPUs (AMD EPYC, Intel Xeon)."]}